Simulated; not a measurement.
{"formula": "Cu2FeF6", "space_group": "P2_1/c", "property": "magnetic ordering temperature, exchange couplings and magnons", "method": {"name": "r²SCAN+U (U = 3 eV on Cu and 2.5 eV on Fe) fit to collinear orders' energies, with a classical Monte Carlo", "program": "The DFT code and UppASD 6.0.2", "known_error": "On oxides and fluorides with a U it was mostly too low, and came within a quarter of the measured ordering temperature for 7 of 9 in our first test but only 1 of 11 in a second, where it gave 0.1 to 2 times the measured one, and it was far too high for a ferromagnetic iodide."}, "notes": ["These values belong to the calculated collinear order, which may well not be the real one, and another order would have others.", "The couplings are from the energies of collinear orders, with the relaxed crystal held. 24 runs were made, in cells of up to 72 atoms. The k-meshes have 24 to 48 points.", "The Curie–Weiss temperature is much rougher than an ordering temperature, and can have the wrong sign where couplings compete.", "With a U the couplings and magnons may still be too strong. Classical spins order too low, which can hide that in the temperature.", "The remaining notes are on the crystal's structure and ground state.", "In our tests on five chlorides and bromides, the gap in r²SCAN with a U was up to 1.5 eV too narrow. We have tested no fluoride, whose gap may be several eV too narrow.", "r²SCAN+U can choose the wrong magnetic order, or give one to a crystal that really has none.", "Where Cu is beyond divalent, the gap and the moments can be false: r²SCAN with a U gave both to LaCuO₃, whose films are paramagnetic metals (Wang et al., arXiv:2504.07369, 2025).", "With a U, an order of the d orbitals can distort a crystal far more than it really does."], "caution": "Some of these results are doubtful; see the notes after them.", "values": {"neel_temperature_K": null}, "structure": {"cell": {"a": 4.548, "b": 5.715, "c": 9.61, "beta": 118.23}, "sites": [["Cu", "4e", 0.1731, 0.0002, 0.6782], ["Fe", "2a", 0, 0, 0], ["F", "4e", 0.0801, 0.1539, 0.8264], ["F", "4e", 0.1975, 0.6585, 0.004], ["F", "4e", 0.4217, 0.1383, 0.1653]], "relaxed_in": "r²SCAN+U (U = 3 eV on Cu and 2.5 eV on Fe)", "starting_structure": "a calculated one from the Alexandria database"}, "ground_state": {"method": "r²SCAN+U", "program": "dft", "energy_above_hull_meV_per_atom": 54, "magnetic_order": "antiferromagnetic"}, "notes_on_the_results": {"notes": ["Without a U, this fit gave KCuF₃ five times its measured temperature, so with spins on Cu none of the figures below is given as a value.", "They are fitted to E = −Σ J e·e over pairs of unit vectors, so a positive J favours parallel spins. There are 16 couplings, out to 5.6 Å, which take in those of longer bonds. Of the couplings, 5 are too small to tell from none, and taken as none. The fit has no separate term for 6 bonds within that reach, the shortest at 5.59 Å, so their couplings are either missing or taken in by others. The fit misses the energies by 0.11 meV per spin, where those energies span 20 meV per spin. The spins are Cu 1.0 and Fe 4.0 μB, by the orders' net moments.", "The chief couplings in meV, each with the first atom's number of such neighbours and how their spins lie: Cu–Cu −2.6 (1 at 3.02 Å, parallel), +0.8 (2 at 3.82 Å, parallel), +0.43 (2 at 3.88 Å, opposed), +0.11 (2 at 4.55 Å, opposed), −0.22 (1 at 5.45 Å, opposed); Cu–Fe +3.2 (1 at 3.23 Å, parallel), −1.0 (1 at 3.23 Å, parallel), +4.6 (1 at 3.53 Å, parallel), −8.2 (1 at 3.56 Å, opposed), −0.24 (1 at 5.56 Å, opposed), +0.13 (1 at 5.56 Å, opposed).", "All of one atom's couplings add up to: Cu +13.2, Fe +30.2 meV. In such a sum each counts as positive where it favours this order. In the model, parallel spins lie 11 meV per spin above this order, with the structure held.", "Cooled in UppASD, the model ends in a spiral or canted state, 0.48 meV per spin below this order. That gain is 4.8% of the cooled state's energy. In that state the Cu–Cu pairs at 3.02 Å that are parallel in this order have a mean cosine of −0.56, and the Cu–Fe pairs at 3.23 Å that are parallel in this order have a mean cosine of +0.47.", "In a classical Monte Carlo (UppASD) the cooled state orders at 29 K, against 80 K in mean field. That state isn't the collinear order that was calculated. The Curie–Weiss temperature is −5.5 K for these classical spins.", "With the same couplings, quantum spins that all had one S would have mean-field and Curie–Weiss temperatures (S + 1)/S times as large as these classical ones. But the model's moments differ in size, and if the real spins do too, no such factor holds.", "The remaining notes are on the crystal's structure and ground state.", "The crystal's relaxation began in space group Pnnm with 18 atoms in the primitive cell, and didn't keep that symmetry.", "The lowest calculated mixture of competing phases rests on the fitted energy of Cu, with which that metal's compounds are usually off by 0.1 eV for each of its atoms, and seldom by over 0.3. Alloys and other metal-rich compounds of Cu are left out in r²SCAN+U, and one of them might lower the mixture."]}, "run_times": {"this_property": ["r²SCAN+U single point, 24 runs (spin-polarised): from 19 s (36 atoms, 48 k-points) to 4.4 min (72 atoms, 24 k-points) on 16 vCPUs (AMD EPYC), summing to 28 min.", "UppASD, classical Heisenberg Monte Carlo temperature scan with the model's ground state (12 spins and 80 couplings per cell, supercells of some thousands of spins): 31 s on 16 vCPUs (Intel Xeon).", "Together these used 7.5 vCPU-hours."]}}